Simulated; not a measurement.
{"formula": "Ba3Cu2O5", "space_group": "Immm", "property": "surface energy and band edges", "of": {"face": "(1 1 2)", "termination": "half a plane of BaO, with Cu at 0.50 Å beneath it as cut"}, "method": {"name": "r²SCAN on a slab, with HSE06 for the band edges that are marked so", "program": "dft", "known_error": "Magnets with a gap are untested, and on ten faces of other crystals ionisation energies were on average 0.8 eV too low in r²SCAN and 0.4 eV off in HSE06, and up to 1.7 and 1.1 too low."}, "notes": ["The slab was started in the crystal's magnetic order, and no other was tried at the face.", "The band edges are the crystal's own, and leave out the face's states in the gap.", "The moments are sizes, for each element's outermost atoms, however deep those lie. Each is within a sphere whose radius is about 0.4 of its atom's shortest bond, so a change in that bond at the face changes the value by that alone.", "The cut leaves half of one plane on each side, and a face that ends in a whole plane can have very different values.", "The cut breaks 16.5 Ba–O (2.67 to 2.78 Å) and 5.0 Cu–O (1.96 to 2.03 Å) bonds per nm², for the two new faces together.", "The slab's atoms weren't shaken in DFT, so any distortion that orders the orbitals at the face may have been missed. In our tests with a U on six faces whose ions have a choice of orbitals, shaking lowered two surface energies, by 12 and 23%.", "The slab is bare and stoichiometric. A learned potential (PET-OMat) chose its cut and starting positions, from which r²SCAN relaxed it, with its middle held. A reconstruction may have been missed.", "The remaining notes are on the crystal's structure and ground state.", "r²SCAN can choose the wrong magnetic order, or give one to a crystal that really has none."], "caution": "The crystal's structure or ground state is in some doubt; see the notes after the results.", "structure": {"cell": {"a": 3.806, "b": 4.063, "c": 21.003}, "sites": [["Ba", "2a", 0, 0, 0], ["Ba", "4i", 0, 0, 0.1845], ["Cu", "4i", 0, 0, 0.4065], ["O", "2c", 0.5, 0.5, 0], ["O", "4i", 0, 0, 0.3147], ["O", "4j", 0.5, 0, 0.095]], "relaxed_in": "r²SCAN", "starting_structure": "a calculated one, made by putting other elements into a structure from the Materials Project or the Crystallography Open Database and relaxing it with the learned potential PET-OMat", "slab": {"atoms": 120, "thickness_A": 16.1, "surface_cell": {"a": 5.57, "b": 21.73, "gamma": 91.0}}}, "values": {"surface_energy_J_per_m2": 0.75, "ionisation_energy_eV": 3.72, "electron_affinity_eV": 2.82, "ionisation_energy_hse06_eV": 4.53, "electron_affinity_hse06_eV": 2.25, "gap_at_face_eV": 0.44, "filled_surface_states_above_valence_top_eV": 0.28, "empty_surface_states_below_conduction_bottom_eV": 0.17, "tensile_surface_stress_averaged_over_directions_N_per_m": 0.2, "outer_atoms_move_out_from_slab_middle_A": {"O": -0.18, "Ba": -0.1}, "moment_within_spheres_of_topmost_atoms_μB": {"Cu": {"least": 0, "greatest": 0.33}}, "their_moment_within_spheres_in_the_crystal_μB": {"Cu": 0.44}}, "ground_state": {"method": "r²SCAN", "program": "dft", "energy_above_hull_meV_per_atom": 26, "magnetic_order": "antiferromagnetic"}, "notes_on_the_results": {"notes": ["Another cut of this face gives 0.75 J/m², as the mean of its two sides.", "The remaining notes are on the crystal's structure and ground state.", "Without a U, the gap in r²SCAN of a compound with moments on an open d shell can be several times too narrow."]}, "run_times": {"this_property": ["The learned potential PET-OMat, first guess at the structure, which DFT may not use (20 atoms): 9 s on 4 vCPUs (Intel Xeon).", "The learned potential PET-OMat, screening and relaxations of candidate slabs, 4 runs: from 94 s (at most 96 atoms, 1 face) to 6.2 min (at most 200 atoms, 4 faces) on 16 vCPUs (AMD EPYC), summing to 14 min.", "r²SCAN relaxation in a fixed cell (20 atoms, 16 k-points, spin-polarised, cell with vacuum, 3 steps): 28 s on 4 vCPUs (Intel Xeon 6975P-C).", "r²SCAN single point, 12 runs (spin-polarised, cell with vacuum): from 42 s (40 atoms, 6 k-points) to 11 min (120 atoms, 12 k-points) on 16 vCPUs (Intel Xeon), summing to 42 min.", "r²SCAN single point, 4 runs (spin-polarised): from 33 s (20 atoms, 9 k-points, cell with vacuum) to 1.9 min (40 atoms, 84 k-points) on 4 vCPUs, summing to 5.5 min.", "r²SCAN single point (20 atoms, 126 k-points, spin-polarised): 3 s on one H100 GPU.", "r²SCAN relaxation in a fixed cell, 7 runs (spin-polarised, cell with vacuum): from 19 s (40 atoms, 16 k-points, 3 steps) to 11 min (120 atoms, 8 k-points, 6 steps) on 16 vCPUs, summing to 44 min.", "r²SCAN single point with band energies, 5 runs (spin-polarised): from 21 s (20 atoms, 80 k-points, bands at 1 k-point) to 22 min (120 atoms, 12 k-points, bands at 14 k-points, cell with vacuum) on 16 vCPUs (Intel Xeon), summing to 43 min.", "r²SCAN single point with band energies (20 atoms, 20 k-points, bands at 1 k-point, spin-polarised): 26 s on 4 vCPUs (Intel Xeon).", "HSE06 single point with band energies (20 atoms, 20 k-points, bands at 6 k-points, spin-polarised): 93 s on 16 vCPUs (Intel Xeon).", "HSE06 single point, 4 runs (spin-polarised, cell with vacuum): from 65 s (20 atoms, 9 k-points) to 17 min (60 atoms, 6 k-points) on 16 vCPUs (Intel Xeon), summing to 39 min.", "Together these used 49 vCPU-hours and 3 s of an H100.", "These runs were for 4 cuts of its faces together."]}}